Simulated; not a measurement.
{"step": "BH2F* → BHF* + H*", "face": "Ir(100)", "about": "Part of a network of reactions for the thermal atomic layer deposition of Ir on itself. The slab was cut from the crystal at rev-vdW-DF2's lattice (a = 3.859 Å), and is 7.7 Å thick, with its lowest 60% of atoms held. In rev-vdW-DF2 its surface energy is 22% above that of the lowest face that was tried, (111). In rev-vdW-DF2's tests of this slab with Cl, CO and an adatom, a finer k-mesh than the energies' moved an energy of adsorption by up to 0.009 eV (0.5%), a wider cell (where the site was the same) by 0.02 eV (0.9%), and more held layers by 0.06 eV (3.3%), where the percentages are of those energies' mean size. This face is as it was cut. A real clean Ir(100) takes on a denser, nearly hexagonal top layer, which many adsorbates undo, and which wasn't calculated.", "method": "Plane-wave PAW DFT in our DFT code. rev-vdW-DF2 made the structures and vibrations, from starts that learned potentials proposed, and r²SCAN+rVV10, optB88-vdW and RPBE are single points on those structures. optB88-vdW is close kin to rev-vdW-DF2, so their agreement shows little, and RPBE has no dispersion, so it binds large fragments too weakly. A star marks what is adsorbed. Each fragment is alone in its cell on a clean face, where a film that grows is crowded and rough. Energies are electronic, with no zero-point energy unless they say so. The slab is Ir80, with its lowest 48 atoms held, in a cell of 1.19 nm² by 25 Å, with a dipole correction. Its k-mesh is 2×2 shifted for structures and 3×3 shifted for energies, which are extrapolated from a Gaussian smearing of 0.2 eV. Each energy had a search for lower electronic states. rev-vdW-DF2's also tested for a magnet, and the other methods have spin only where it found one. Wavenumbers are with the slab held still, so by the reduced mass the stretch of a bond to one of its atoms is too low, by up to about half where that atom is much the lighter. Reactants and products are each at their lowest found, and apart, from runs that aren't among those timed here. Free molecules and solids were relaxed in rev-vdW-DF2 too, in cells and meshes of their own, and each method has one cutoff for them and the slab. Atoms count as bonded within 1.22 times the sum of their covalent radii plus 0.1 Å, and hollows of different stacking aren't told apart.", "search": "The learned potential PET-MAD began 18 scans and 40 guesses with the bonds half made, and refined the lowest, which it also tried at 24 other places. Another learned potential climbed from 32 copies of the lowest tops. DFT tried 2 of the lowest paths, and a lower one may exist. Moves between sites and conformers are taken to be faster than the step. One calculator jumped between all these structures, which is the likely cause of any warning on its trajectory's energy.", "known_errors": ["Against 15 barriers of small molecules on Ru, Rh, Ir and NiAl, derived from measurements (three are those of functionals that match molecular beams, one of them RPBE), the mean absolute error was 0.41 eV (46% of the mean size) in rev-vdW-DF2, 0.50 (55%) in r²SCAN+rVV10, 0.35 (39%) in optB88-vdW and 0.16 (18%) in RPBE. On average rev-vdW-DF2 put the 7 from the gas 0.56 eV (77%) too low, the 5 splittings on the surface 0.29 eV (31%) too low and the 3 recombinations 0.28 eV (22%) too high. In rev-vdW-DF2, 29 differences between them of over 0.2 eV (0.87 on average) were 58% off, and 86% had the right sign. So rev-vdW-DF2 missed our pass mark (0.2 eV and 25%, with differences under 50% off and 85% right in sign). RPBE met it. Trends between faces are barely tested. No measured case had a halogen, a precursor or a large ligand, or was on Mo or a silicide.", "A random 162 steps were searched again on PET-MAD alone, about three times as hard and from another seed. In rev-vdW-DF2 its top was over 0.1 eV lower (about 14% of a typical barrier) in 24, and that much higher in 11. Only 10 of the lower ones were converged saddles that lead to the products, and those were at most 0.5 eV lower.", "As a test of the program alone, VASP made r²SCAN+rVV10 single points on the same structures for 1099 steps of smaller fragments without spin. Its barriers differed from our DFT code's by a mean 0.004 eV (0.6% of their mean size), and by at most 0.03."], "outcome": "On the lowest proposed path DFT found no saddle, and its start relaxed straight to the products. The top is no stationary point: DFT relaxed it with its reacting coordinates held where PET-MAD's path was highest, and with springs on any other bond within the adsorbate that was about to part.", "in_rev-vdW-DF2": {"apart": {"BHF*": "B to 2 Ir", "H*": "H to 2 Ir"}, "along_the_path": {"top": {"eV_against_the_top_on_the_structures_mesh": 0.0, "parting_B1–H2_Å": 1.41, "bonded": "B to 2 Ir; H to 1 Ir (×2)"}, "after": {"eV_against_the_top_on_the_structures_mesh": -1.64, "parting_B1–H2_Å": 2.52, "bonded": "B to 4 Ir; H to 1 Ir (×2)"}}, "at_the_top": {"bonds_to_the_slab_Å": {"B1–Ir(s)": [2.17, 2.19], "H2–Ir(s)": [1.8], "H3–Ir(s)": [1.8]}, "own_bonds_Å": {"B1–H2": 1.41, "B1–H3": 1.22, "B1–F4": 1.33}, "bader_charge_e": -0.07, "bader_charges_e": {"B1": 1.45, "H2": -0.25, "H3": -0.47, "F4": -0.8}, "work_function_eV": {"clean": 5.81, "with_it": 5.85}, "d_band_centre_of_the_bonded_atoms_when_clean_eV": -2.02, "largest_move_of_a_slab_atom_Å": 0.09, "wavenumbers_cm-1": "521i 53i 162 241 289 400 475 1139 1238 1280 1317 2231", "structure_Å": "B1 0.00 0.00 1.67; H2 1.14 0.74 1.31; H3 -1.04 0.58 1.41; F4 0.08 -0.14 2.99; Ir(s) -1.39 -0.57 0.08; Ir(s) 1.38 -0.56 0.09"}}, "notes": ["BH2F* has no energy, as it relaxed to BF* + 2 H*.", "Past the top further bonds part, to give BF* + 2 H*, so the path doesn't end at the equation's products, and any backward rate follows only from detailed balance.", "No barrier was sought between the gas and its adsorbed state."], "run_times": ["a search for a fragment's poses with the learned potential PET-MAD (84 atoms): 280 s on 16 vCPUs (AMD EPYC).", "a search for a step's saddles with the learned potential PET-MAD (84 atoms): 1,974 s on 16 vCPUs (AMD EPYC).", "rev-vdW-DF2 search for a saddle and its ends in our DFT code, with the learned potential PET-MAD choosing the steps, 2 runs (84 atoms): 404 to 1,397 s each on 16 vCPUs (AMD EPYC).", "rev-vdW-DF2 relaxation of a slab in our DFT code (80 atoms): 58 s on 16 vCPUs (Intel Xeon).", "rev-vdW-DF2 single point on a slab in our DFT code, with a search for lower electronic states, 3 runs (80 to 84 atoms): 29 to 1,096 s each on 16 vCPUs (AMD EPYC, Intel Xeon).", "r²SCAN+rVV10 single point on a slab in our DFT code, with a search for lower electronic states, 2 runs (80 to 84 atoms): 193 to 793 s each on 16 vCPUs (AMD EPYC, Intel Xeon).", "optB88-vdW single point on a slab in our DFT code, with a search for lower electronic states, 2 runs (80 to 84 atoms): 49 to 123 s each on 16 vCPUs (AMD EPYC, Intel Xeon).", "RPBE single point on a slab in our DFT code, with a search for lower electronic states, 2 runs (80 to 84 atoms): 56 to 68 s each on 16 vCPUs (AMD EPYC).", "searches for saddles and their ends with a learned potential, and not DFT (84 atoms): 7 s on one shared H100.", "rev-vdW-DF2 relaxation of a held top in our DFT code, with the learned potential PET-MAD choosing the steps (84 atoms): 373 s on 16 vCPUs (Intel Xeon).", "rev-vdW-DF2 force constants of an adsorbate by finite differences in our DFT code (84 atoms): 574 s on 16 vCPUs (Intel Xeon)."]}